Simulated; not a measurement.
{"formula": "MgZn2Al", "space_group": "Cmcm", "property": "Bader charges", "method": {"name": "r²SCAN, with Bader's analysis of the density", "program": "our DFT code", "known_error": "In our tests on over 100 crystals, our DFT code's and VASP's mean charges of an element differed by 0.01 e in the median, and by about 0.3 e at most, in perchlorates, where our DFT code's match a calculation with all the electrons."}, "notes": ["A Bader charge is not an oxidation state: in a salt it's usually smaller, and in an alloy it also counts how the atoms share the space.", "Our own script averages the atoms' charges, and gives any maximum of the density on a bond between two like atoms of a non-metal or metalloid to those atoms.", "Electrons between the atoms, as in an electride, count as an atom's unless the density has a maximum there."], "structure": {"cell": {"a": 4.146, "b": 9.8, "c": 6.715}, "sites": [["Mg", "4c", 0, 0.0731, 0.25], ["Zn", "8f", 0, 0.3764, 0.0587], ["Al", "4c", 0, 0.7819, 0.25]], "relaxed_in": "r²SCAN", "starting_structure": "a calculated one from the Alexandria database"}, "values": {"mean_charges_e": {"Mg": 1.58, "Zn": -0.92, "Al": 0.25}, "mean_basin_volumes_Å3": {"Mg": 6.8, "Zn": 22.2, "Al": 17.1}}, "ground_state": {"method": "r²SCAN", "program": "our DFT code", "energy_above_hull_meV_per_atom": 99, "magnetic_order": "none"}, "run_times": {"this_property": ["Our DFT code, r²SCAN single point with Bader charges (8 atoms, 750 k-points): 46 s on 4 vCPUs (Intel Xeon)."]}}